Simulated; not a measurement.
{"formula": "Pd5In6", "space_group": "Immm", "property": "electric field gradients and quadrupole couplings", "method": {"name": "r²SCAN", "program": "our DFT code", "known_error": "In our tests on 74 crystals, 83 quadrupole couplings of various elements lay typically 10% from the measured ones, and within 25% four times in five, though small ones can be far off."}, "notes": ["The gradients are for atoms at rest. Vzz is the tensor's principal value of largest size. A coupling is the size of eQVzz/h, for the isotope's tabulated quadrupole moment Q (Stone, IAEA, INDC(NDS)-0833, 2021). A site's number counts its element's sites in the structure's order.", "Spin–orbit coupling is left out, which can move the gradients at and beside In. In our tests it moved some heavy elements' by next to nothing, and Bi's in Bi₂Se₃ by over half."], "caution": "Some of these results are doubtful; see the notes after them.", "values": {"sites": {"Pd1": {"Vzz_1e21_V_per_m2": null}, "Pd2": {"Vzz_1e21_V_per_m2": -0.87, "asymmetry": 0.1, "isotope": "105Pd", "quadrupole_coupling_size_MHz": 13.9, "highest_NQR_line_MHz": 4.15}, "Pd3": {"Vzz_1e21_V_per_m2": 0.6, "asymmetry": 0.33, "isotope": "105Pd", "quadrupole_coupling_size_MHz": 9.55, "highest_NQR_line_MHz": 2.81}, "In1": {"Vzz_1e21_V_per_m2": 6.58, "asymmetry": 0.81, "Vzz_axis": "along a", "isotope": "115In", "quadrupole_coupling_size_MHz": 123, "highest_NQR_line_MHz": 19.3}, "In2": {"Vzz_1e21_V_per_m2": 7.62, "asymmetry": 0.31, "Vzz_axis": "towards a neighbouring Pd", "isotope": "115In", "quadrupole_coupling_size_MHz": 142, "highest_NQR_line_MHz": 23.5}}}, "structure": {"cell": {"a": 4.565, "b": 6.582, "c": 13.592}, "sites": [["Pd", "2a", 0, 0, 0], ["Pd", "4i", 0, 0, 0.3304], ["Pd", "4j", 0.5, 0, 0.1683], ["In", "4h", 0, 0.2379, 0.5], ["In", "8l", 0, 0.2554, 0.1619]], "relaxed_in": "r²SCAN", "starting_structure": "a calculated one from the Alexandria database"}, "ground_state": {"method": "r²SCAN", "program": "our DFT code", "energy_above_hull_meV_per_atom": 22, "magnetic_order": "none"}, "notes_on_the_results": {"notes": ["In 10²¹ V/m², Vzz comes out as +0.48 (asymmetry 0.96) at Pd1. That isn't given as a value, since it changes much with the k-points.", "By Löwdin's projections, In1's p orbital along the axis of Vzz holds 0.65 electrons, and the two across it 0.73 each on average; In2's p orbital along the axis of Vzz holds 0.63 electrons, and the two across it 0.74 each on average. These counts move charge from anions to cations, so they compare only between sites with like neighbours, and to about 0.03 electron. In our tests an imbalance of under 0.2 electron followed the gradient poorly.", "The gradient at Pd2 and Pd3 is what is left of large parts that cancel. In our repeats of gradients over 0.3 × 10²¹ V/m² that passed our other checks, our DFT code's and VASP's sizes differed by over a quarter at 3 of 36 sites of Pd and 12 of 55 of Pt.", "At Pd2 and Pd3, a coarser mesh of k-points may change the gradient by up to a quarter, or by 0.04 × 10²¹ V/m² where it is small.", "Where the asymmetry is near 1, Vzz's sign and axis say little."]}, "run_times": {"this_property": ["Our DFT code, r²SCAN single point with electric field gradients (11 atoms, 960 k-points): 13 s on 16 vCPUs (AMD EPYC).", "Our DFT code, r²SCAN single point with electric field gradients (11 atoms, 432 k-points): 25 s on 4 vCPUs (AMD EPYC).", "Our DFT code, r²SCAN single point (11 atoms, 480 k-points): 59 s on 4 vCPUs (AMD EPYC).", "Together these used 9.1 vCPU-minutes."]}}